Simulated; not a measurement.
{"formula": "HoAu2", "space_group": "I4/mmm", "property": "relaxed structure and ground state", "method": {"name": "AM05", "program": "VASP 6.6.1", "in_general": "The crystal is relaxed with density functional theory in VASP, a plane-wave PAW code, using AM05, a GGA functional, with spin. DFT starts from a learned potential's guess (PET-MAD or PET-OMat) where that lies near the starting structure, and from the starting structure too where the guess goes far. A few collinear magnetic orders are tried wherever a moment survives, and the relaxation keeps the starting symmetry unless such an order lowers it. All this is at 0 K, for perfectly ordered crystals, without zero-point energy, spin–orbit coupling, a Hubbard U or long-range dispersion forces. VASP gives the energies, forces and stresses, and our own optimiser moves the atoms and the cell, with the stress corrected for the finite cutoff.", "caveats": ["Holding 4f in the core can leave false steps in formation energy against La and Lu, which keep it in the valence. We haven't measured them in AM05. A frozen 4f shell overstates the lanthanides' contraction. In our r²SCAN tests against measured cells, insulators' volumes were typically 2% too large with Pr or Nd and 1 to 2% too small with Dy to Tm, against 0.5% too large with Y, La or Lu.", "Our PAW files hold the 4f electrons of Ho in the core, as those of a trivalent ion, so its 4f moments and levels are left out unless a method treats that shell by name."]}, "notes": ["Ho is calculated as trivalent, with its 4f electrons held in the core, so their moment and levels are left out.", "Holding 4f in the core can leave false steps in formation energy against La and Lu, which keep it in the valence. We haven't measured them in AM05. A frozen 4f shell overstates the lanthanides' contraction. In our r²SCAN tests against measured cells, insulators' volumes were typically 2% too large with Pr or Nd and 1 to 2% too small with Dy to Tm, against 0.5% too large with Y, La or Lu."], "structure": {"cell": {"a": 3.659, "c": 8.894}, "sites": [["Ho", "2a", 0, 0, 0], ["Au", "4e", 0, 0, 0.3343]], "relaxed_in": "AM05", "starting_structure": "a measured one from the Crystallography Open Database", "before_relaxation": {"space_group": "I4/mmm", "cell": {"a": 3.677, "c": 8.94}, "sites": [["Ho", "2a", 0, 0, 0], ["Au", "4e", 0, 0, 0.333]]}}, "values": {"volume_Å3_per_atom": 19.84, "density_g_per_cm3": 15.59, "formation_energy_eV_per_atom": -0.871, "band_gap_eV": 0.0, "magnetic_order_without_4f_moments": "none"}, "measured": ["Measured at an unlisted temperature: a = 3.677 Å and c = 8.940 Å (Atoji, The Journal of Chemical Physics, 1972; COD 1510419). The relaxed volume is 1.5% smaller. In the measured cell, the relaxed fractional coordinates put every atom within 0.02 Å of its measured place."], "notes_on_the_results": {"notes": ["Relaxed HoAu₂: space group I4/mmm, 3 atoms in the primitive cell, 19.84 Å³ per atom, 15.59 g/cm³", "Neighbours: Ho has 10 Au (2 at 2.97 and 8 at 2.98 Å) and 4 Ho at 3.66 Å. Au has 5 Au (1 at 2.95 and 4 at 2.99 Å) and 5 Ho (1 at 2.97 and 4 at 2.98 Å).", "Formation energy: −0.871 eV per atom, from hcp Ho (space group P6_3/mmc) and fcc Au (space group Fm-3m).", "Magnetism: no moments. No lower state came from starting with parallel spins. Ho's 4f moment is left out, since its 4f electrons are held in the core.", "Band gap (AM05): none, so it is a metal. The density of states at the Fermi level, averaged over about 0.1 eV, is 0.33 per eV per atom."]}, "run_times": {"this_calculation": ["VASP, AM05 single point, 3 runs (3 atoms, light settings): from 11 s (400 k-points) to 29 s (400 k-points, spin-polarised) on 16 vCPUs, summing to 63 s.", "The learned potential PET-OMat, finite-difference Hessian to precondition DFT's relaxation, 2 runs (3 atoms): 10 to 11 s each on 4 vCPUs (AMD EPYC).", "VASP, AM05 relaxation, 2 runs (3 atoms, 3 steps): 32 s (400 k-points) and 98 s (1,944 k-points) on 16 vCPUs.", "VASP, AM05 single point with band energies (3 atoms, 864 k-points, bands at 172 k-points): 25 s on 16 vCPUs (Intel Xeon).", "Together these used 60 vCPU-minutes."]}}